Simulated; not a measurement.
{"series": "CO2* → CO* + O* on δ-Ni₂Si(100)", "what_changes": "the layer that covers the face", "about": "These values are gathered from the members' own records, and the series may have further members that aren't given here. A pair of members is compared in the methods that have both. The methods disagree on it if two put it in opposite orders, each by more than any stated margin, and it's otherwise too close to tell if one is within that margin. Signs are counted likewise. A percentage is null where the mean size is within the margin. Agreement between methods doesn't show that they're right.", "quantities": [{"quantity": "the top above the free molecule, in eV", "methods_and_checks": ["Plane-wave PAW DFT. rev-vdW-DF2 made the structures and vibrations, from starts that learned potentials proposed, and r²SCAN+rVV10, optB88-vdW and RPBE are single points on those structures. optB88-vdW is close kin to rev-vdW-DF2, so their agreement shows little. RPBE has no dispersion, so it binds large fragments too weakly, to the slab and to each other. A star marks what is adsorbed. Energies are electronic, with no zero-point energy unless they say so. PET-MAD ran with D3 dispersion. A covered cell keeps its whole layer, and no barrier to getting through that is counted. Against 15 barriers of small molecules on Ru, Rh, Ir and NiAl, derived from measurements (three are those of functionals that match molecular beams, one of them RPBE), the mean absolute error was 0.41 eV (46% of the mean size) in rev-vdW-DF2, 0.50 (55%) in r²SCAN+rVV10, 0.35 (39%) in optB88-vdW and 0.16 (18%) in RPBE. On average rev-vdW-DF2 put the 7 from the gas 0.56 eV (77%) too low, the 5 splittings on the surface 0.29 eV (31%) too low and the 3 recombinations 0.28 eV (22%) too high. In rev-vdW-DF2, 29 differences between them of over 0.2 eV (0.87 on average) were 58% off, and 86% had the right sign. So rev-vdW-DF2 missed our pass mark (0.2 eV and 25%, with differences under 50% off and 85% right in sign). RPBE met it. Trends between faces are barely tested. No measured case had a halogen, a precursor or a large ligand, or was on Mo or a silicide. That check is of clean faces. Among spectators only two values were checked, water's binding among O on Ru and CO's barrier to burning among O on Rh (with 0.44 of a layer, against the measured 0.5), and the mean absolute error was 0.18 eV (20% of the mean size) in rev-vdW-DF2, 0.33 (37%) in r²SCAN+rVV10, 0.18 (21%) in optB88-vdW and 0.27 (30%) in RPBE. These are too few for a pass."], "members": [{"member": "none", "rev-vdW-DF2": 0.11, "r²SCAN+rVV10": -0.02, "optB88-vdW": 0.07, "RPBE": 0.81}, {"member": "CO*, 6 in the cell, or 5.7 a nm²", "note": "Its own record lists doubts. ", "rev-vdW-DF2": 0.41, "r²SCAN+rVV10": 0.31, "optB88-vdW": 0.37, "RPBE": 1.22}], "agreement": {"margin": 0.05, "all methods but RPBE": {"on_each_member's_sign": {"agree": 1, "disagree": 0, "too_close_to_tell": 1}, "on_each_pair's_order": {"agree": 1, "disagree": 0}}, "all methods": {"on_each_member's_sign": {"agree": 1, "disagree": 0, "too_close_to_tell": 1}, "on_each_pair's_order": {"agree": 1, "disagree": 0}}, "r²SCAN+rVV10 against rev-vdW-DF2": {"on_each_member's_sign": {"agree": 1, "disagree": 0, "too_close_to_tell": 1}, "on_each_pair's_order": {"agree": 1, "disagree": 0}, "mean_difference": -0.115, "mean_absolute_difference_as_percent_of_the_mean_size": 44.2, "mean_absolute_difference_in_changes_between_members_as_percent_of_their_mean_size": 10.0}, "optB88-vdW against rev-vdW-DF2": {"on_each_member's_sign": {"agree": 2, "disagree": 0}, "on_each_pair's_order": {"agree": 1, "disagree": 0}, "mean_difference": -0.04, "mean_absolute_difference_as_percent_of_the_mean_size": 15.4, "mean_absolute_difference_in_changes_between_members_as_percent_of_their_mean_size": 0.0}, "RPBE against rev-vdW-DF2": {"on_each_member's_sign": {"agree": 2, "disagree": 0}, "on_each_pair's_order": {"agree": 1, "disagree": 0}, "mean_difference": 0.755, "mean_absolute_difference_as_percent_of_the_mean_size": 290.4, "mean_absolute_difference_in_changes_between_members_as_percent_of_their_mean_size": 36.7}}}]}